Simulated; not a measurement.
{"formula": "CaMg3GeN4", "space_group": "Cm", "property": "orbital make-up of the electronic states", "method": {"name": "r²SCAN, with Löwdin's projections of the states", "program": "our DFT code", "known_error": "In our tests on 61 crystals, our DFT code and VASP agreed within 0.05 eV on a centre and 1 point on a share nine times in ten, but another choice of orbitals often changes a share by 10 to 60% of itself, and typically moves a centre by 0.1 eV, or by 0.3 for an early metal's d and 0.7 for a metal's p."}, "notes": ["Our DFT code projects the states on free atoms' orbitals, made orthogonal by Löwdin's method, and our own script averages over energy, so counts and shares are approximate.", "A shell's centre is the mean energy of the middle 80% of its filled states, over all its element's atoms, and its marks are the means around their 10% and 90% points. Its count includes its share of the bonds, so a formally empty shell has one too.", "What a shell has below the lowest energy that is counted, as in the 2s bands of N, O and F, is left out, so its count can be short.", "Energies are from the valence-band top, and states are counted down to −12 eV, or −17 for Ge 4s. A shell may have gaps between its marks, so its centre is a mean and needn't be a level. Weight in a distant band can pull a mark far out, and the centre too.", "The shares of the highest filled and the lowest empty state are means over any states that are degenerate with them. Those within 0.3 eV can differ, since a flatter band nearby can outweigh that state.", "The empty d shell of Ca is projected on for the shares, and not for the counts.", "The d shell of Ca is wide enough to take in part of the neighbours' states, so its weight in the filled states can be too high.", "The remaining notes are on the crystal's structure and ground state.", "The gap in r²SCAN is typically 20 to 30% too narrow, by our tests."], "caution": "Some of these results are doubtful; see the notes after them.", "structure": {"cell": {"a": 11.378, "b": 3.296, "c": 8.249, "beta": 131.99}, "sites": [["Ca", "2a", 0, 0, 0], ["Mg", "2a", 0.1413, 0, 0.7886], ["Mg", "2a", 0.3381, 0, 0.5367], ["Mg", "2a", 0.7895, 0, 0.152], ["Ge", "2a", 0.5856, 0, 0.3785], ["N", "2a", 0.1395, 0, 0.5378], ["N", "2a", 0.3815, 0, 0.1127], ["N", "2a", 0.5566, 0, 0.8377], ["N", "2a", 0.7257, 0, 0.333]], "relaxed_in": "r²SCAN", "starting_structure": "a calculated one, made by putting other elements into a structure from the Materials Project or the Crystallography Open Database and relaxing it with the learned potential PET-OMat"}, "values": {"filled_shells": {"Ge 4s": {"electrons_per_atom": 1.0, "centre_eV": -10.95, "lower_mark_eV": -16.3, "upper_mark_eV": -6.4}, "Ge 4p": {"electrons_per_atom": 1.3, "centre_eV": -4.28, "lower_mark_eV": -5.8, "upper_mark_eV": -2.7}, "N 2p": {"electrons_per_atom": 4.8, "centre_eV": -2.14, "lower_mark_eV": -4.9, "upper_mark_eV": -0.6}}, "shares_within_0.3_eV_of_the_valence_band_top_percent": {"N 2p": 91, "Ca 3d": 5, "the rest": 4}, "shares_within_0.3_eV_of_the_conduction_band_bottom_percent": {"Ge 4s": 13, "N 2p": 12, "Ge 4p": 12, "Ca 3d": 6, "the rest": 58}, "shares_of_the_highest_filled_state_percent": {"N 2p": 94, "Ca 3d": 3, "the rest": 3}, "shares_of_the_lowest_empty_state_percent": {"Ge 4s": 13, "Ge 4p": 11, "N 2p": 7, "Ca 3d": 5, "the rest": 64}}, "ground_state": {"method": "r²SCAN", "program": "our DFT code", "energy_above_hull_meV_per_atom": 47, "magnetic_order": "none"}, "notes_on_the_results": {"notes": ["The rest of the states lies in shells that aren't named, such as most elements' outer s, or in no orbital, as between the atoms. At the conduction-band bottom it is so large that the named shells are a poor description. Most metals' empty p shells aren't projected on, so their neighbours' counts and shares take in part of that weight.", "The remaining notes are on the crystal's structure and ground state.", "The crystal lies 47 meV per atom above another structure of this formula, one built by analogy with a form of CaMg₃SiN₄, in space group I4_1/a."]}, "run_times": {"this_property": ["Our DFT code, r²SCAN single point with density of states, 2 runs (9 atoms, 8×8×8 k-mesh, 18×18×18 k-mesh for the density of states): 45 to 62 s each on 16 vCPUs (AMD EPYC).", "Of these, the runs added for the analysis of the shells (methods run: r²SCAN) used 17 vCPU-minutes.", "Of these, the runs added for the analysis of the band edges (methods run: r²SCAN) used 12 vCPU-minutes.", "A calculation may also rest on runs that weren't added for it."]}}